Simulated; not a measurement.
{"formula": "NbNi2Ir", "space_group": "Cmcm", "property": "plasma frequency and Fermi velocity", "method": {"name": "r²SCAN", "program": "The DFT code and BoltzTraP2 26.3.1", "known_error": "In our tests on 28 metals, its plasma frequencies missed the measured ones by 13% in the median and were mostly too high, most of all in the magnets Fe and FeSn, at 1.7 and 2.6 times the measured."}, "notes": ["BoltzTraP2 interpolated the bands from 2248 irreducible k-points. The sums over the Fermi surface are at 300 K, without spin–orbit coupling. The plasma frequency is Drude's, unscreened. All electrons are taken to have one mean free path λ, which isn't calculated. Correlations that make electrons heavier are left out."], "values": {"plasma_frequency_eV": 2.24, "rms_fermi_velocity_1e5_m_per_s": 2.5, "resistivity_times_mean_free_path_1e-16_ohm_m2": 31.9, "lowest_plasma_frequency_eV": 2.08, "highest_plasma_frequency_eV": 2.38, "resistivity_times_mean_free_path_along_best_axis_1e-16_ohm_m2": 21.6, "resistivity_times_mean_free_path_along_worst_axis_1e-16_ohm_m2": 42.9}, "structure": {"cell": {"a": 5.306, "b": 9.175, "c": 4.287}, "sites": [["Nb", "4c", 0, 0.1677, 0.25], ["Ni", "8g", 0.2491, 0.4222, 0.25], ["Ir", "4c", 0, 0.661, 0.25]], "relaxed_in": "r²SCAN", "starting_structure": "a calculated one from the Open Quantum Materials Database"}, "ground_state": {"method": "r²SCAN", "program": "dft", "energy_above_hull_meV_per_atom": 0, "magnetic_order": "none"}, "notes_on_the_results": {"notes": ["The plasma frequency is 2.38 eV along c, 2.26 along b and 2.08 along a, with a root mean square of 2.24. On their own k-mesh, these sums have 0.40 states per eV and atom at the Fermi level.", "The resistivity times λ is 21.6 × 10⁻¹⁶ Ω m² along c, 41.0 along a and 42.9 along b, with a harmonic mean of 31.9."]}, "run_times": {"this_property": ["r²SCAN single point with band energies (8 atoms, 420 k-points, bands at 135 k-points): 19 s on 4 vCPUs (AMD EPYC).", "r²SCAN single point with band energies, 7 runs (8 atoms, 420 k-points): from 11 s (bands at 320 k-points) to 27 s (bands at 1,124 k-points) on 16 vCPUs (AMD EPYC), summing to 1.9 min.", "BoltzTraP2, band interpolation and Boltzmann transport, 4 runs (8 atoms, 7 bands): from 4 s (135 irreducible k-points) to 25 s (2,248 irreducible k-points) on 4 vCPUs (Intel Xeon), summing to 40 s.", "Together these used 34 vCPU-minutes."]}}